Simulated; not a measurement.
{"property": "core-level binding energies and their shifts (XPS)", "surface": "bare TiN(100)", "species": "HfBr4 (hafnium tetrabromide), adsorbed whole. Its Hf is bonded to 1 N of the surface; 4 of its Br are each bonded to 1 Ti of the surface.", "structure_from": "r²SCAN+rVV10 in our DFT code relaxed it, after a search with a learned potential. It's the lowest structure found in which the adsorbate stays whole, and its reactions, which may lead lower, weren't searched for. In that functional it lies at -3.75 eV from the clean slab and the free adsorbate.", "series": ["Core levels after adsorption of compounds of Hf on bare TiN(100), changing the ligands", "Core levels after adsorption of the compounds MBr4 on bare TiN(100), changing the central atom M", "Core levels after adsorption of HfBr4 on the metals, nitrides and oxides that meet in selective deposition, changing the surface"], "slab": "The slab was cut from the bulk crystal, with 4 atomic layers. The lowest 2 are held at the bulk's places. Here its cell has 52 Ti, 52 N, Hf and 4 Br in all, on 1.16 nm², which makes 0.86 of the added species per nm².", "definition": "A binding energy is the energy that takes one electron out of that atom's core shell, with the other electrons relaxed and the nuclei held, as in the main line of an X-ray photoelectron spectrum (XPS). It counts from the Fermi level. For a shift from a gas, the clean face's work function is added. A shift is this line less the other, so that a positive one is a higher binding energy. Its initial-state part is the change in the depth of the shell's Kohn–Sham level without a hole, and its final-state part is the rest, which is negative where the hole is better screened. Satellites, multiplets and vibrations are left out.", "method": "Plane-wave PAW DFT in VASP 6.6.1, in r²SCAN, RPBE and PBEsol, all on that one structure, with a cutoff of 450 eV, real-space projectors, Gaussian smearing of 0.15 eV, a Γ-centred 3×3 mesh, and the Coulomb kernel cut off across the vacuum. The PAW files are Ti_sv, N_GW, Hf_sv_GW and Br_GW. Each energy is the difference of two self-consistent total energies, with and without the hole (ΔSCF). The hole is spherical and has no spin, and the rest of the core is frozen. The runs have no spin. The electron goes to the Fermi level. Our own classical correction, for a charge and its mirror image with the calculated dipole, takes out the repulsion of the hole's periodic images. Charges are Bader's, from critic2, and count the hole's own. They're only a rough guide to a shift, since a hole makes its atom's basin swell, and the border between two atoms of one element moves easily. So a species' gain of Bader electrons overstates what the hole draws from the slab, most of all where its atom is bonded to the surface. A bond here is a distance within about 0.4 Å of the sum of two covalent radii.", "scale": "The calculation gives only differences, so each functional is made to match one measured line of each element, which no shift depends on: Hf 4f7/2 at 14.2 eV from the Fermi level in hafnium (as given by the X-Ray Data Booklet); Br 3d5/2 at 77.36 eV in HBr gas (as given by Beach, 1985); Ti 2p3/2 at 453.8 eV from the Fermi level in titanium (as given by the X-Ray Data Booklet); N 1s at 405.52 eV in NH3 gas (as given by Jana and Herbert, 2023).", "known_errors": "Our lab check was on faces of metals, clean and with atoms or small molecules. r²SCAN missed 19 measured shifts of the substrate's own top atoms by 0.07 eV on average, or 20% of their mean size (RPBE by 0.06 eV and PBEsol by 0.06 eV), and by 0.1 at most, and had the right sign in 15 of the 15 of 0.2 eV or more. It missed 34 binding energies by 0.20 eV on average, or 0.05% (RPBE by 0.26 eV and PBEsol by 0.27 eV), and by 0.7 at most. In a change of those from one species or surface to another it missed by 0.29 eV, or 23% of the changes' mean size. That met our own marks. It had no case like this one, with such a species on this sort of substrate, so these values' errors may be larger. A transition metal's own line in a compound is less sure: r²SCAN missed 6 measured shifts of Ti, Cr, Fe and Co between gases by 0.45 eV on average, or 18% (HSE06 by 0.30 eV). The scale of Hf and Ti is set in a metallic crystal, and carries over to other materials less well. On such scales r²SCAN's binding energies of gases were off from measurements by -0.1 to +0.1 eV for Sn, -1.2 to -0.3 eV for Ti, -1.1 to -0.3 eV for Cr, +0.3 to +0.4 eV for Fe and +0.2 to +0.9 eV for Co (at most 0.3%), and no other element was tested. A distance between such a line and another element's has that error too, and shifts between like compounds should be surer. On the molecules by which we chose the PAW files, r²SCAN's shifts differed on average from those of all-electron PySCF, whose whole core relaxes, by 0.04 eV for Hf (2%; 3 molecules; 0.25 eV in the final-state part alone), 0.08 eV for Br (3%; 4 molecules; 0.01 eV in the final-state part alone), 0.09 eV for Ti (3%; 3 molecules; 0.10 eV in the final-state part alone) and 0.04 eV for N (1%; 8 molecules; 0.02 eV in the final-state part alone). In tests on Al, Cu or Ru, a line moved by 0.02 eV on average and 0.07 at most with the holes twice as far apart, at the same coverage (6 holes, in PBEsol); by 0.01 eV on average and 0.02 at most with a finer k-mesh (6 holes, in PBEsol); by 0.04 eV on average and 0.14 at most with a cutoff of 600 eV and exact projectors (6 holes, in r²SCAN). At the top of a tall species the holes' distance moved one by 0.11 eV. No thicker slab of a metal was tested. No shift of a surface species from a free molecule was checked against measurements, and such a one also has the error of the face's vacuum level. The lines are for this coverage, and include the field of the species in the other cells. In three PBEsol tests outside metals, a quarter of the coverage moved a line by 0.14 to 0.37 eV, or 14 to 27% of the species' change to the vacuum level. A line also depends on its structure: bonds 0.02 Å shorter moved one molecule's Hf 4f by 0.22 eV.", "substrate": {"about": "Its own lines are of a hole in a supercell of 128 atoms of the bulk crystal, at the slab's calculated lattice. The scales' crystals have lattices of their own, so even a pure metal's line can differ a little from the one that sets its scale.", "binding_energy_eV": {"Ti 2p3/2": {"r²SCAN": 454.73, "RPBE": 454.75, "PBEsol": 454.76}, "N 1s": {"r²SCAN": 397.22, "RPBE": 397.22, "PBEsol": 397.43}}, "clean_face's_work_function_eV": {"r²SCAN": 2.71, "RPBE": 2.63, "PBEsol": 2.91}, "work_function_with_the_species_in_r²SCAN_eV": 3.74}, "lines": [{"line": "Hf 4f7/2", "atom": "Hf1", "which_is": "Hf in HfBr4, bonded to 4 Br, and to N of the surface", "atoms_like_it_with_itself": 1, "bond_lengths_ang": {"Br": [2.6, 2.6, 2.6, 2.6], "surface N": [2.03]}, "height_over_the_clean_face's_outermost_heavy_atom_ang": 2.2, "binding_energy_eV": {"r²SCAN": 15.95, "RPBE": 15.75, "PBEsol": 15.68}, "shifts": [{"from": "free HfBr4's Hf bonded to 4 Br", "eV": {"r²SCAN": -5.22, "RPBE": -5.1, "PBEsol": -4.91}, "initial-state_part_in_r²SCAN_eV": -2.27, "final-state_part_in_r²SCAN_eV": -2.95}], "in_r²SCAN": {"bader_charge_without_and_with_the_hole_e": [2.03, 1.69], "species'_gain_of_bader_electrons_with_the_hole": 1.17, "correction_for_the_hole's_images_already_included_eV": 0.0}}, {"line": "Br 3d5/2", "atom": "Br2", "which_is": "Br in HfBr4, bonded to Hf, and to Ti of the surface", "atoms_like_it_with_itself": 4, "bond_lengths_ang": {"Hf": [2.6], "surface Ti": [2.76]}, "height_over_the_clean_face's_outermost_heavy_atom_ang": 2.7, "binding_energy_eV": {"r²SCAN": 69.93, "RPBE": 69.91, "PBEsol": 69.84}, "shifts": [{"from": "free HfBr4's Br bonded to Hf", "eV": {"r²SCAN": -3.54, "RPBE": -3.56, "PBEsol": -3.43}, "initial-state_part_in_r²SCAN_eV": -1.49, "final-state_part_in_r²SCAN_eV": -2.05}], "in_r²SCAN": {"bader_charge_without_and_with_the_hole_e": [-0.65, -0.03], "species'_gain_of_bader_electrons_with_the_hole": 0.62, "correction_for_the_hole's_images_already_included_eV": -0.03}}, {"line": "Ti 2p3/2", "atom": "Ti3", "which_is": "surface Ti bonded to 5 N, and to Br of the species", "atoms_like_it_with_itself": 4, "bond_lengths_ang": {"N": [2.05, 2.08, 2.13, 2.14, 2.23], "species Br": [2.76]}, "height_over_the_clean_face's_outermost_heavy_atom_ang": -0.1, "binding_energy_eV": {"r²SCAN": 454.76, "RPBE": 454.77, "PBEsol": 454.77}, "shifts": [{"from": "the substrate's own line", "eV": {"r²SCAN": 0.03, "RPBE": 0.01, "PBEsol": 0.02}, "initial-state_part_in_r²SCAN_eV": 0.09, "final-state_part_in_r²SCAN_eV": -0.06}], "in_r²SCAN": {"bader_charge_without_and_with_the_hole_e": [1.78, 1.41], "correction_for_the_hole's_images_already_included_eV": 0.0}}, {"line": "N 1s", "atom": "N4", "which_is": "surface N bonded to 5 Ti, and to Hf of the species", "atoms_like_it_with_itself": 1, "bond_lengths_ang": {"Ti": [2.12, 2.23, 2.23, 2.23, 2.23], "species Hf": [2.03]}, "height_over_the_clean_face's_outermost_heavy_atom_ang": 0.2, "binding_energy_eV": {"r²SCAN": 397.71, "RPBE": 397.67, "PBEsol": 397.87}, "shifts": [{"from": "the substrate's own line", "eV": {"r²SCAN": 0.49, "RPBE": 0.45, "PBEsol": 0.44}, "initial-state_part_in_r²SCAN_eV": 0.41, "final-state_part_in_r²SCAN_eV": 0.08}], "in_r²SCAN": {"bader_charge_without_and_with_the_hole_e": [-1.87, -1.55], "correction_for_the_hole's_images_already_included_eV": 0.0}}], "agreement_of_the_functionals": {"shifts_whose_sign_they_agree_on": 3, "shifts_whose_sign_they_disagree_on": 0, "other_shifts_within_0.1_eV_of_zero_in_one_or_more": 1, "their_mean_span": "0.13 eV, or 6% of the shifts' mean size"}, "clean_face's_top_atoms'_binding_energies_in_r²SCAN_eV": ["N bonded to 5 Ti, 0.0 Å deep: 396.83", "Ti bonded to 5 N, 0.2 Å deep: 454.80", "N bonded to 6 Ti, 2.2 Å deep: 397.44", "Ti bonded to 6 N, 2.2 Å deep: 454.55"], "structure": {"about": "In Å, with z along the outward normal. The atoms with lines are numbered, and the rest of the species and the slab's nearest atoms follow.", "cell_ang": [[10.77, 0.0, 0.0], [0.0, 10.77, 0.0], [0.0, 0.0, 20.0]], "atoms": ["Hf1 0.00 0.00 0.00", "Br2 -0.49 2.51 0.49", "Ti3 -0.43 2.17 -2.25", "N4 0.00 0.00 -2.03", "Br 0.49 -2.51 0.49", "Br -2.51 -0.50 0.49", "Br 2.51 0.49 0.49", "N -0.84 4.18 -2.26", "N -0.41 2.06 -4.33", "Ti 0.00 0.00 -4.15", "N 1.67 2.51 -2.25", "N -2.51 1.67 -2.25", "Ti 2.17 0.43 -2.25", "Ti -2.17 -0.43 -2.25", "Ti 0.43 -2.17 -2.25", "Ti -0.83 4.12 -4.37", "Ti 1.26 4.58 -2.37", "Ti -2.92 3.73 -2.36", "Ti 1.64 2.46 -4.36", "Ti -2.46 1.64 -4.36", "N -1.67 -2.51 -2.25", "N 2.51 -1.67 -2.25", "N 2.06 0.41 -4.33", "N -2.06 -0.41 -4.33", "N 0.41 -2.06 -4.33", "N 4.18 0.84 -2.26", "N -4.18 -0.84 -2.26", "N 0.84 -4.18 -2.26", "N 1.24 4.56 -4.35"]}, "run_times": ["the ground state of a slab in VASP, in PBEsol and then RPBE and then r²SCAN (109 atoms): 3,400 s on 16 vCPUs (Intel Xeon).", "a core hole of a slab in VASP, in PBEsol and then RPBE and then r²SCAN, 4 runs (109 atoms): 3,267 to 7,022 s each on 16 vCPUs (AMD EPYC)."]}